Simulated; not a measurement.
{"formula": "La8PtAg2", "space_group": "C2/m", "property": "plasma frequency and Fermi velocity", "method": {"name": "r²SCAN", "program": "The DFT code and BoltzTraP2 26.3.1", "known_error": "In our tests on 28 metals, its plasma frequencies missed the measured ones by 13% in the median and were mostly too high, most of all in the magnets Fe and FeSn, at 1.7 and 2.6 times the measured."}, "notes": ["BoltzTraP2 interpolated the bands from 1334 irreducible k-points. The sums over the Fermi surface are at 300 K, without spin–orbit coupling. The plasma frequency is Drude's, unscreened. All electrons are taken to have one mean free path λ, which isn't calculated. Correlations that make electrons heavier are left out."], "structure": {"cell": {"a": 19.214, "b": 5.406, "c": 7.053, "beta": 110.3}, "sites": [["La", "4i", 0.0898, 0, 0.4555], ["La", "4i", 0.1672, 0, 0.0151], ["La", "4i", 0.2956, 0, 0.6658], ["La", "4i", 0.4792, 0, 0.1997], ["Pt", "2a", 0, 0, 0], ["Ag", "4i", 0.3317, 0, 0.2677]], "relaxed_in": "r²SCAN", "starting_structure": "a calculated one from the Alexandria database"}, "values": {"plasma_frequency_eV": 2.24, "rms_fermi_velocity_1e5_m_per_s": 2.76, "resistivity_times_mean_free_path_1e-16_ohm_m2": 29.1, "lowest_plasma_frequency_eV": 2.01, "highest_plasma_frequency_eV": 2.56, "resistivity_times_mean_free_path_along_best_axis_1e-16_ohm_m2": 23.5, "resistivity_times_mean_free_path_along_worst_axis_1e-16_ohm_m2": 35.0}, "ground_state": {"method": "r²SCAN", "program": "dft", "energy_above_hull_meV_per_atom": 35, "magnetic_order": "none"}, "notes_on_the_results": {"notes": ["The plasma frequency is 2.56 eV at 11° from c, 2.10 along b and 2.01 at 11° from the normal to the bc plane, with a root mean square of 2.24. On their own k-mesh, these sums have 0.79 states per eV and atom at the Fermi level.", "The resistivity times λ is 23.5 × 10⁻¹⁶ Ω m² at 17° from c, 31.2 along b and 35.0 at 17° from the normal to the bc plane, with a harmonic mean of 29.1."]}, "run_times": {"this_property": ["r²SCAN single point with band energies, 7 runs (11 atoms, 144 k-points): from 19 s (bands at 70 k-points) to 1.9 min (bands at 1,334 k-points) on 16 vCPUs, summing to 5.6 min.", "BoltzTraP2, band interpolation and Boltzmann transport, 4 runs (11 atoms, 9 bands): from 1 s (70 irreducible k-points) to 6 s (1,334 irreducible k-points) on 4 vCPUs (AMD EPYC), summing to 11 s.", "Together these used 90 vCPU-minutes."]}}